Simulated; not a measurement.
{"formula": "CrVAsO6", "space_group": "P4_2nm", "property": "band gap and magnetic moments under pressure", "method": {"name": "r²SCAN+U (U = 1 eV on Cr and 1 eV on V), from cells of slightly less and more volume with the shape and atoms relaxed, at 0 K", "program": "dft", "known_error": "In our tests of r²SCAN on nine mostly stiff crystals without moments, the gap's dE/d ln V was on average 1.0 eV from the measured one and its dE/dP 7 meV per GPa, though a soft crystal's error per GPa can be many times that, and those tests say nothing of a magnet's slopes."}, "notes": ["The remaining notes are on the crystal's structure and ground state.", "In our tests on oxides, the gap in r²SCAN with a U missed measured ones by 0.5 eV on average, and was about as often too wide as too narrow.", "r²SCAN+U can choose the wrong magnetic order, or give one to a crystal that really has none."], "caution": "Some of these results are doubtful; see the notes after them.", "structure": {"cell": {"a": 4.441, "c": 8.74}, "sites": [["Cr", "2a", 0, 0, 0], ["V", "2a", 0, 0, 0.3309], ["As", "2a", 0, 0, 0.6642], ["O", "4c", 0.1883, 0.1883, 0.503], ["O", "4c", 0.1944, 0.1944, 0.8217], ["O", "4c", 0.2077, 0.2077, 0.1662]], "relaxed_in": "r²SCAN+U (U = 1 eV on Cr and 1 eV on V)", "starting_structure": "a calculated one from the Alexandria database"}, "values": {"gap_slope_with_pressure_meV_per_GPa": -3.5, "gap_slope_with_log_volume_eV": 0.87, "least_direct_gap_slope_with_log_volume_eV": 0.87, "log_moment_slope_with_log_volume": 0.29, "hydrostatic_bulk_modulus_GPa": 248}, "ground_state": {"method": "r²SCAN+U", "program": "dft", "energy_above_hull_meV_per_atom": 0, "band_gap_eV": 1.14, "magnetic_order": "antiferromagnetic"}, "notes_on_the_results": {"notes": ["With 2% less and more volume (steps of 0.02 in ln V), and the shape and atoms relaxed, in the same magnetic order, the pressure changes by +5.20 and −4.71 GPa, which is a bulk modulus of 248 GPa. Each 1% of volume changes a by 0.38% and c by 0.24%.", "The r²SCAN+U gap changes by −18 meV when squeezed and by +17 meV when stretched, so dE/d ln V is 0.87 eV and dE/dP is −3.5 meV per GPa.", "The gap stays direct, so the least direct gap has nearly the same slope.", "The integral of the spin density's size, which is 0.47 μB per atom, changes by −0.57% when squeezed and by +0.59% when stretched, so d ln m/d ln V is 0.29.", "A slope of under 1 eV in the volume is within the method's error, so even its sign is unsure."]}, "run_times": {"this_property": ["r²SCAN+U relaxation in a fixed cell, 5 runs (18 atoms, 216 k-points, spin-polarised): from 24 s (1 step) to 78 s (4 steps) on 16 vCPUs (AMD EPYC), summing to 4.1 min.", "r²SCAN+U single point with band energies, 3 runs (18 atoms, 216 k-points, bands at 41 k-points, spin-polarised): 22 to 30 s each on 16 vCPUs (AMD EPYC), summing to 79 s.", "Together these used 87 vCPU-minutes."]}}